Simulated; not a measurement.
{"formula": "PbB4O7", "space_group": "Pmn2_1", "property": "Seebeck coefficient against doping and temperature", "of": {"carriers": "electrons"}, "method": {"name": "Boltzmann equation at a constant relaxation time, on HSE06's bands with spin–orbit coupling, as our own script fitted them to its levels and r²SCAN's", "program": "The DFT code and BoltzTraP2 26.3.1", "known_error": "In our only tests with gaps over 1 eV in r²SCAN, on three oxides and TiCoSb, whose gaps reach 2.2 eV, it fell short of all 14 measured coefficients, typically by a third. Our checks add no k-points between the lines that a note describes, so a value can occasionally be off by several times what they show, above all where many bands cross near an edge, as in a supercell."}, "notes": ["Each mass is that of one parabolic band with as many electrons and the same conductivity or Seebeck coefficient.", "The values without an axis are for grains of all orientations side by side.", "While one sign of carrier conducts, the coefficient depends on how the relaxation time changes with energy, and not on its length. The second set of values has scattering in proportion to the density of states, which in doped crystals missed measurements by more, nearly always falling short, and sometimes had the wrong sign.", "The highest power factor is sought among the dopings of 10¹⁷ to 10²¹ per cm³ that give the coefficient the carriers' own sign, and leave the Fermi level within 0.5 eV of the gap.", "Doping only moves the Fermi level in the static crystal's bands, which is crude at 10²¹ per cm³. Phonon drag and polarons are left out, and whether the crystal can be so doped or so heated isn't calculated.", "The remaining notes are on the crystal's structure and ground state.", "The gap in r²SCAN is typically 20 to 30% too narrow, by our tests.", "With spin–orbit coupling a gap in r²SCAN is usually too narrow, so it needn't be nearer the real one than the gap without."], "values": {"net_doping_per_cm3": [1e+18, 1e+19, 1e+20, 1e+21], "seebeck_coefficient_microvolt_per_K": {"300 K": [-473, -278, -110, -14], "600 K": [-565, -368, -181, -43], "900 K": [-621, -423, -231, -76]}, "seebeck_coefficient_with_scattering_by_density_of_states_microvolt_per_K": {"300 K": [-423, -230, -69, 27], "600 K": [-508, -311, -125, 23], "900 K": [-559, -361, -169, 0]}, "seebeck_coefficient_by_axis_microvolt_per_K": {"a": {"300 K": [-476, -281, -113, -3], "600 K": [-568, -371, -184, null], "900 K": [-622, -424, -232, -70]}, "b": {"300 K": [-472, -278, -110, -25], "600 K": [-565, -368, -182, -59], "900 K": [-627, -429, -238, -95]}, "c": {"300 K": [-471, -276, -108, -14], "600 K": [-560, -363, -176, -34], "900 K": [-613, -415, -223, -62]}}, "conductivity_over_relaxation_time_1e18_per_ohm_m_s": {"300 K": [0.031, 0.31, 2.8, 16], "600 K": [0.027, 0.27, 2.5, 14], "900 K": [0.022, 0.21, 2.0, 12]}, "conductivity_over_relaxation_time_by_axis_1e18_per_ohm_m_s": {"a": {"300 K": [0.032, 0.32, 3.0, 18], "600 K": [0.029, 0.29, 2.7, null], "900 K": [0.023, 0.23, 2.2, 13]}, "b": {"300 K": [0.03, 0.29, 2.7, 16], "600 K": [0.026, 0.26, 2.4, 14], "900 K": [0.021, 0.21, 1.9, 12]}, "c": {"300 K": [0.031, 0.3, 2.8, 14], "600 K": [0.026, 0.26, 2.4, 12], "900 K": [0.02, 0.2, 1.9, 10]}}, "fermi_level_above_the_conduction_band_bottom_eV": {"300 K": [-0.08, -0.01, 0.08, 0.32], "600 K": [-0.21, -0.09, 0.05, 0.29], "900 K": [-0.38, -0.2, -0.01, 0.25]}, "conductivity_mass_in_electron_masses": {"300 K": [0.91, 0.92, 0.99, 1.8], "600 K": [1.0, 1.1, 1.1, 2.0], "900 K": [1.3, 1.3, 1.4, 2.4]}, "seebeck_mass_in_electron_masses": {"300 K": [0.85, 0.86, 0.87, 0.46], "600 K": [0.87, 0.87, 0.87, 0.72], "900 K": [0.89, 0.9, 0.9, 0.88]}, "highest_power_factor_over_relaxation_time_1e10_W_per_m_K2_s": {"300 K": 3.6, "600 K": 8.4, "900 K": 12}, "doping_at_that_power_factor_per_cm3": {"300 K": 7e+19, "600 K": 1e+20, "900 K": 2e+20}, "seebeck_coefficient_at_that_power_factor_microvolt_per_K": {"300 K": -136, "600 K": -156, "900 K": -172}, "gap_of_these_bands_eV": 5.06}, "structure": {"cell": {"a": 10.858, "b": 4.46, "c": 4.249}, "sites": [["Pb", "2a", 0, 0.1962, 0], ["B", "4b", 0.1221, 0.6741, 0.4926], ["B", "4b", 0.2485, 0.8233, 0.9653], ["O", "2a", 0, 0.7641, 0.3852], ["O", "4b", 0.1367, 0.7304, 0.8245], ["O", "4b", 0.1446, 0.3609, 0.419], ["O", "4b", 0.2194, 0.872, 0.3197]], "relaxed_in": "r²SCAN", "starting_structure": "a measured one from the Crystallography Open Database"}, "ground_state": {"method": "r²SCAN", "program": "dft", "energy_above_hull_meV_per_atom": 0, "magnetic_order": "none"}, "notes_on_the_results": {"notes": ["The bands are r²SCAN's, corrected by a fit to HSE06's own levels at 38 k-points. Near the edges the fit misses a point that is left out of it by about 3 meV, on average.", "The bands have a gap of 5.06 eV, against a gap of 4.22 eV in r²SCAN with spin–orbit coupling.", "Within 0.3 eV of their bottom, the conduction bands have minima at Γ (one valley).", "The sums count the calculated bands' states within 1.2 eV of the band edges, with BoltzTraP2's limit on the Fermi function's argument (fd._FD_XMAX) set to 60. For the second set, our script finds the mean squared velocity at each energy in bins of 0.005 meV, on up to eight randomly shifted k-meshes.", "BoltzTraP2 interpolated the bands from 720 k-points that symmetry leaves distinct, and misses further points near the edges by about 1 meV. The crystal's lattice planes lie up to 10.9 Å apart, so each k-point near a band edge was put on a line of 16 across the zone, at right angles to those planes. As a check, the sums were repeated with lines of half as many, and with a Fourier series that is smoother from one line to the next, each time with other random shifts. That changes the given tables of Seebeck coefficients and conductivities by 5% or less, with a coefficient's size taken as at least 86 μV/K and at most 500. Any that it changes by over 5%, or doesn't give, is null, as is an axis's coefficient wherever its conductivity is. So is any mass or power factor that rests on one, or itself changes by over 10%, or whose best doping isn't settled."]}, "run_times": {"this_property": ["r²SCAN+SOC single point with band energies, 5 runs (24 atoms, 60 k-points): from 12 s (bands at 12 k-points) to 38 s (bands at 69 k-points) on 16 vCPUs, summing to 1.9 min.", "Gaussian-process model of a hybrid's correction to the bands, 3 runs: 1 to 2 s each on 4 vCPUs (AMD EPYC), summing to 5 s.", "HSE06+SOC single point with band energies, 2 runs (24 atoms, 18 k-points, light settings): 83 s (bands at 12 k-points) and 5.2 min (bands at 18 k-points) on 16 vCPUs.", "r²SCAN+SOC single point with band energies, 6 runs (24 atoms, 60 k-points): from 1.8 min to 2.7 min (both of those: bands at 96 k-points) on 16 vCPUs (Intel Xeon), summing to 13 min.", "BoltzTraP2, band interpolation and Boltzmann transport, 3 runs (24 atoms, 12 bands): from 32 s (400 irreducible k-points) to 43 s (720 irreducible k-points) on 4 vCPUs, summing to 1.8 min.", "BoltzTraP2, band interpolation and search for valleys (24 atoms, 12 bands, 151 irreducible k-points): 3 s on 4 vCPUs (Intel Xeon).", "Together these used 5.9 vCPU-hours."]}}